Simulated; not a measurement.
{"material": "amorphous In₄₈Ga₃₂Sn₂₀ oxide", "nominal_atomic_percent": {"Ga": 12.31, "In": 18.46, "O": 61.54, "Sn": 7.69}, "how_its_cells_were_made": "The learned potential PET-MAD-S 1.6 cooled 6 melts of about 98 atoms (starting temperature 3500 to 4200 K) at 78 to 93 K/ps, with its pressure corrected to DFT's, to 45% of their starting temperature, and then to 300 K in a few ps. VASP, in r²SCAN+rVV10 without spin, then relaxed each glass's atoms and volume at 0 K. Springs kept the hot anions from pairing. So fast a quench leaves more disorder than a real glass has, and the composition may really crystallise or unmix.", "cell": "Number 3 of 6. One cell's values scatter about the glass's.", "atoms_in_the_cell": {"Ga": 12, "In": 18, "O": 61, "Sn": 8}, "structure": {"method": "A learned potential's quench, last relaxed in r²SCAN+rVV10 by our DFT code.", "cubic_cell_side_angstrom": 10.739, "positions_angstrom": {"Ga": [[6.55, 5.25, 0.97], [9.04, 0.64, 3.51], [5.86, 9.3, 1.49], [4.1, 3.05, 0.9], [3.41, 8.15, 10.03], [1.1, 6.34, 7.74], [7.81, 2.54, 5.34], [6.73, 10.68, 5.56], [6.01, 7.48, 6.24], [4.23, 9.25, 4.01], [9.66, 3.73, 7.92], [2.5, 0.58, 10.2]], "In": [[5.84, 4.74, 4.49], [5.5, 0.1, 9.88], [1.81, 9.74, 2.32], [8.55, 0.2, 8.37], [4.58, 5.52, 8.47], [0.27, 8.9, 9.5], [3.82, 1.87, 4.51], [8.65, 6.0, 6.26], [3.74, 6.28, 2.44], [7.83, 8.12, 3.86], [2.04, 3.2, 8.19], [10.46, 1.63, 0.15], [9.71, 5.53, 10.57], [7.14, 3.25, 9.45], [0.59, 1.54, 5.56], [3.32, 9.57, 7.19], [3.07, 6.29, 5.59], [6.54, 1.87, 2.24]], "O": [[4.24, 8.31, 5.62], [0.39, 8.62, 1.02], [9.54, 10.35, 10.33], [1.29, 1.65, 9.38], [8.73, 1.73, 1.83], [1.42, 0.54, 1.03], [6.96, 9.54, 8.87], [3.85, 4.97, 4.17], [9.2, 7.53, 10.01], [4.5, 9.3, 0.25], [9.68, 7.51, 5.06], [10.29, 5.55, 7.36], [7.1, 8.93, 5.7], [5.83, 2.8, 5.53], [4.22, 7.75, 8.43], [3.25, 2.44, 6.59], [7.22, 0.89, 4.04], [8.33, 4.7, 1.15], [1.68, 10.45, 6.22], [3.34, 4.18, 9.77], [0.52, 5.85, 1.32], [5.77, 5.87, 2.44], [5.92, 9.01, 3.27], [3.36, 6.68, 0.39], [3.99, 1.46, 0.05], [4.96, 0.32, 5.9], [2.26, 9.56, 9.46], [2.82, 4.3, 1.6], [4.64, 2.55, 2.69], [1.82, 2.57, 4.18], [6.14, 6.07, 10.06], [9.54, 2.33, 4.33], [5.01, 5.91, 6.42], [6.57, 1.4, 8.66], [7.35, 3.56, 3.57], [7.96, 0.98, 6.49], [3.36, 8.28, 2.69], [0.31, 2.88, 7.05], [5.5, 3.69, 8.24], [0.16, 3.17, 1.69], [7.07, 6.42, 4.9], [3.28, 0.01, 3.63], [10.08, 9.41, 7.65], [8.71, 9.75, 2.73], [4.03, 0.41, 8.39], [6.46, 0.23, 1.0], [10.26, 4.93, 3.71], [7.25, 6.96, 7.57], [2.53, 5.22, 7.39], [8.49, 4.74, 9.08], [9.0, 7.21, 2.32], [7.18, 8.28, 0.68], [1.79, 6.04, 3.7], [1.34, 7.01, 9.43], [9.14, 2.17, 9.2], [0.84, 8.66, 3.82], [8.35, 3.9, 6.49], [1.6, 7.67, 6.53], [5.98, 3.45, 0.57], [0.52, 4.36, 9.64], [10.13, 10.69, 4.88]], "Sn": [[1.94, 5.35, 10.67], [1.37, 4.11, 3.04], [0.03, 6.92, 3.17], [9.15, 3.6, 2.67], [9.13, 8.86, 1.02], [5.06, 1.96, 7.3], [7.22, 7.66, 9.42], [0.21, 9.07, 5.77]]}}, "density": {"method": "The volume that VASP's r²SCAN+rVV10 gave after the learned potential's quench.", "known_error": "It was 4% from the measured density (root mean square) in 45 oxide glasses and dense films.", "g_per_cm3": 6.48}, "thermal_conductivity": {"method": "Calculated by the harmonic theory of Allen and Feldman, in r²SCAN+rVV10 without spin, by our plane-wave PAW DFT code. That relaxed the cell's atoms again at its volume, to 0.003 eV/Å, and found its force constants by perturbation theory, at 500 eV and Γ. They were interpolated to 4×4×4 wavevectors, with the long-ranged forces of the Born charges. A mode's diffusivity sums its couplings to the others by the heat flux, and we gave that sum's delta function a Gaussian's standard deviation of 1 meV, which is four spacings of the lower half of the modes. The modes have Bose–Einstein statistics, and the structure is frozen at every temperature. Anharmonicity, the long free paths of sound waves, any electrons' heat and a film's interfaces are left out.", "known_error": "It usually reads low, and it failed its check on films. For about 55 bulk oxide glasses at room temperature, it gave a median 0.8 of the measured value, and 0.65 to 1.1 for eight in ten. About a quarter of those were measured as diffusivities, which we multiplied by our own heat capacities. For 19 oxide and nitride films the median was 0.8 too, but that range was 0.5 to 1.6, and it predicted the changes between one laboratory's films no better than assuming none. In–Zn and In–Ga–Zn oxides read 0.45 to 0.75, and no oxide of Hf or Zr could be checked. Other temperatures are nearly unchecked, and the cold values can be much lower still, as Si₃N₄'s was at 100 K.", "at_300_k_w_per_m_k": 0.837, "along_x_y_and_z_at_300_k_w_per_m_k": [0.832, 0.844, 0.836], "by_temperature_w_per_m_k": {"100 K": 0.466, "150 K": 0.616, "200 K": 0.719, "250 K": 0.789, "300 K": 0.837, "400 K": 0.896, "500 K": 0.927, "600 K": 0.946}}, "dielectric_response": {"method": "Perturbation theory in r²SCAN+rVV10 by our DFT code, on a shifted 2×2×2 mesh, with the ions' part from the harmonic modes at Γ. One soft mode can dominate that part in a cell.", "known_error": "These weren't themselves checked against measurements. In 356 oxide cells both constants were a median 2% above those of a method in VASP, whose static constant erred by about 25% against measured oxides. That one was 1.6 to 1.8 times too high for five of nine films with much La or Zr, and only 0.4 to 0.6 of the four highest measured constants, those of Nb₂O₅, SrTa₂O₆, LaLuO₃ and a bismuth borate.", "electronic_dielectric_constant": 4.26, "static_dielectric_constant": 16.7, "mean_born_charges_e": {"Ga": 2.99, "In": 3.37, "O": -2.11, "Sn": 4.01}}, "run_times": ["r²SCAN+rVV10 relaxation, perturbation theory with a field and Allen–Feldman sums in our DFT code (99 atoms): 719 s on 16 vCPUs (AMD EPYC)."]}